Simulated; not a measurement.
{"formula": "Ti3PdAu", "space_group": "I4mm", "property": "plasma frequency and Fermi velocity", "method": {"name": "r²SCAN", "program": "The DFT code and BoltzTraP2 26.3.1", "known_error": "In our tests on 28 metals, its plasma frequencies missed the measured ones by 13% in the median and were mostly too high, most of all in the magnets Fe and FeSn, at 1.7 and 2.6 times the measured."}, "notes": ["BoltzTraP2 interpolated the bands from 916 irreducible k-points. The sums over the Fermi surface are at 300 K, without spin–orbit coupling, averaged over magnetic domains. The plasma frequency is Drude's, unscreened. All electrons are taken to have one mean free path λ, which isn't calculated. Correlations that make electrons heavier are left out.", "These are the figures of the magnetic order that is given, and can change much with that order.", "The remaining notes are on the crystal's structure and ground state.", "r²SCAN can give a metal moments that are too large, or that the real one lacks, and can choose the wrong order."], "structure": {"cell": {"a": 3.309, "c": 15.207}, "sites": [["Ti", "2a", 0, 0, 0], ["Ti", "2a", 0, 0, 0.2153], ["Ti", "2a", 0, 0, 0.6045], ["Pd", "2a", 0, 0, 0.7972], ["Au", "2a", 0, 0, 0.4084]], "relaxed_in": "r²SCAN", "starting_structure": "a calculated one from the Open Quantum Materials Database"}, "values": {"plasma_frequency_eV": 2.86, "rms_fermi_velocity_1e5_m_per_s": 3.12, "resistivity_times_mean_free_path_1e-16_ohm_m2": 19.8, "lowest_plasma_frequency_eV": 1.95, "highest_plasma_frequency_eV": 3.22, "resistivity_times_mean_free_path_along_best_axis_1e-16_ohm_m2": 15.9, "resistivity_times_mean_free_path_along_worst_axis_1e-16_ohm_m2": 39.4}, "ground_state": {"method": "r²SCAN", "program": "dft", "energy_above_hull_meV_per_atom": 72, "magnetic_order": "antiferromagnetic"}, "notes_on_the_results": {"notes": ["The plasma frequency is 3.22 eV in the ab plane and 1.95 along c, with a root mean square of 2.86. On their own k-mesh, these sums have 0.54 states per eV and atom at the Fermi level.", "The resistivity times λ is 15.9 × 10⁻¹⁶ Ω m² in the ab plane and 39.4 along c, with a harmonic mean of 19.8."]}, "run_times": {"this_property": ["r²SCAN single point with band energies, 6 runs (10 atoms, 540 k-points, spin-polarised): from 26 s (bands at 128 k-points) to 69 s (bands at 320 k-points) on 16 vCPUs (AMD EPYC), summing to 5.0 min.", "BoltzTraP2, band interpolation and Boltzmann transport, 3 runs (10 atoms, 14 bands): from 5 s (128 irreducible k-points) to 7 s (916 irreducible k-points) on 4 vCPUs (Intel Xeon), summing to 19 s.", "Together these used 81 vCPU-minutes."]}}